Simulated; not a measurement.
{"formula": "GaS", "space_group": "R-3m", "property": "refractive index and optical absorption", "method": {"name": "r²SCAN+rVV10 by independent particles, moved to HSE06's gap, without excitons, local fields, phonons or spin–orbit coupling", "program": "dft", "known_error": "In our tests on 54 crystals with direct gaps over 1.2 eV, it missed the refractive index measured below the gap by 3% on average, while Abbe numbers were about a quarter too high, and absorption near the edge was often only half the measured."}, "notes": ["Local fields would lower the index and the absorption most for light polarised perpendicular to its layers. In our tests on four layered semiconductors, that index less the one within the layers was 0.2 to 0.6 too high, so a large birefringence may be half the real one, and a small one many times too small or of the wrong sign.", "The onsets share the error of HSE06's gap. In our tests on 150 semiconductors to which it gave 1 to 4 eV, HSE06 missed the measured gap by 0.3 eV on average, and was up to about 1 eV too narrow in ionic ones.", "Coordinates of k are in the reciprocal axes of the conventional cell.", "The remaining notes are on the crystal's structure and ground state.", "A real form can lie above another if it is made at high pressure or temperature. DFT can also misrank two forms, as r²SCAN puts rutile above anatase, and hcp Co above bcc.", "The gap in r²SCAN+rVV10 is typically 20 to 30% too narrow, by our tests."], "values": {"refractive_index_at_long_wavelengths": 2.48, "electronic_permittivity": 6.14, "refractive_index_at_589_nm": 2.62, "refractive_index_at_589_nm_by_polarisation": {"across c": 2.61, "along c": 2.63}, "birefringence_at_long_wavelengths": 0.027, "birefringence_at_589_nm": 0.017, "abbe_number": null, "onset_of_direct_absorption_at_1_per_μm_eV": 2.78, "onset_above_band_gap_eV": 0.37, "onset_of_direct_absorption_at_10_per_μm_eV": 3.83, "direct_absorption_at_589_nm_per_μm": 0, "efficiency_of_an_ideal_solar_cell_0.5_μm_thick_by_direct_absorption_percent": 6.6}, "measured": ["Measured on GaS (P63/mmc): electronic permittivity 7.2 (in the basal plane, at 295 K, by far-infrared transmission, on a single crystal).", "Measured on GaS (hexagonal, P63/mmc): electronic permittivity 5.3 (along c).", "Measured on GaS (P63/mmc): refractive index 2.715 (at 633 nm).", "Measured on GaS (beta, hexagonal layered, P63/mmc): refractive index 2.65 (single crystal, at 1000 nm, in the basal plane, 300 K, optical transmission and reflection).", "Measured on GaS (beta, hexagonal layered, P63/mmc): refractive index 2.79 (single crystal, at 570 nm, in the basal plane, 300 K, optical transmission and reflection)."], "structure": {"cell": {"a": 3.588, "c": 23.256}, "sites": [["Ga", "6c", 0, 0, 0.0523], ["S", "6c", 0, 0, 0.2351]], "relaxed_in": "r²SCAN+rVV10", "starting_structure": "a calculated one from the Materials Project"}, "ground_state": {"method": "r²SCAN+rVV10", "program": "dft", "energy_above_hull_meV_per_atom": 6, "magnetic_order": "none"}, "notes_on_the_results": {"notes": ["Every transition is moved up by 0.52 eV, which makes the least direct gap 2.59 eV, as in HSE06. The band gap in HSE06 is 2.41 eV, and without phonons nothing is absorbed between the two.", "The transition across r²SCAN+rVV10's least direct gap, at the zone-boundary point k = (0, 0, 1.5), is allowed: its Kane energy 2|p|²/m is 2.4 eV, as a mean over polarisations (0.00 across c and 7.3 along c).", "Some polarisation reaches 1 per μm at 2.61 eV, and at 3.70 eV all of them do, a spread of 1.08 eV. By axis, it is first reached at 3.70 eV across c and 2.61 eV along c.", "Up to 10 eV, the mean ε₂, smoothed, has a peak of 16 at 5.9 eV.", "The mean index rises by 0.1279 from 656 to 486 nm, for an Abbe number of 12.6, which doesn't count, since the crystal absorbs at or near those wavelengths.", "Sunlight (AM1.5G) offers 7.3 mA/cm² above the band gap of 2.41 eV, of which a film 500 nm thick on a mirror, with no reflection at its front, absorbs 3.4. With only the radiative loss of a perfect absorber with that gap, a film's efficiency would be 6.6%.", "The remaining notes are on the crystal's structure and ground state.", "The crystal lies 6 meV per atom above another structure of this formula, a measured one (COD 9008966) in space group P6_3/mmc."]}, "run_times": {"this_property": ["HSE06 single point with band energies (4 atoms, 100 k-points, bands at 2 k-points): 9 s on 16 vCPUs (Intel Xeon).", "r²SCAN+rVV10 single point with independent-particle optics, 2 runs (4 atoms, 242 k-points): 9 s (1 k-point for the optics, 8 empty bands) and 51 s (18 empty bands) on 4 vCPUs (AMD EPYC).", "Together these used 6.4 vCPU-minutes."]}}